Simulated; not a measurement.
{"formula": "K3LaY2Te6", "space_group": "C2/m", "property": "effective masses", "method": {"name": "r²SCAN+rVV10 without spin–orbit coupling or phonons, as the bare bands' conductivity masses, averaged over each edge's carriers at 300 K", "program": "The DFT code and BoltzTraP2 26.3.1", "known_error": "In our tests against HSE06 with spin–orbit coupling, r²SCAN's mean masses were 8% off for the electrons of 12 semiconductors and 13% off for the holes of nine, which were mostly too light."}, "notes": ["A carrier's mass is the harmonic mean over directions.", "The distance to the next band is the least at one k-point, among the states within 0.1 eV of the edge.", "Spin–orbit coupling on its heavy atoms can change the masses markedly.", "Coordinates of k are in the reciprocal axes of the conventional cell.", "The remaining notes are on the crystal's structure and ground state.", "The gap in r²SCAN+rVV10 is typically 20 to 30% too narrow, by our tests.", "With spin–orbit coupling a gap in r²SCAN+rVV10 is usually too narrow, so it needn't be nearer the real one than the gap without."], "structure": {"cell": {"a": 7.86, "b": 13.617, "c": 8.511, "beta": 107.97}, "sites": [["K", "2a", 0, 0, 0], ["K", "4g", 0, 0.3368, 0], ["La", "2d", 0, 0.5, 0.5], ["Y", "4h", 0, 0.1672, 0.5], ["Te", "4i", 0.2268, 0, 0.7138], ["Te", "8j", 0.244, 0.3279, 0.7151]], "relaxed_in": "r²SCAN+rVV10", "starting_structure": "a calculated one from the Alexandria database"}, "values": {"electron_mass_mₑ": 0.54, "electron_masses_by_direction_mₑ": {"along b": 0.48, "along a": 0.48, "normal to the ab plane": 0.72}, "electron_density_of_states_mass_mₑ": 1.4, "effective_density_of_conduction_states_at_300_K_per_cm3": 4.2e+19, "conduction_bottom_at": "zone-boundary point k = (0, 1, 0)", "distance_to_the_next_conduction_band_eV": 0.19, "hole_mass_mₑ": 0.62, "hole_masses_by_direction_mₑ": {"along a": 0.45, "along b": 0.46, "normal to the ab plane": 2.3}, "hole_density_of_states_mass_mₑ": 1.1, "effective_density_of_valence_states_at_300_K_per_cm3": 3e+19, "valence_top_at": "Γ", "distance_to_the_next_valence_band_eV": 0.0}, "ground_state": {"method": "r²SCAN+rVV10", "program": "dft", "energy_above_hull_meV_per_atom": 4, "magnetic_order": "none"}, "notes_on_the_results": {"notes": ["Two bands meet at the valence top, to within 5 meV."]}, "run_times": {"this_property": ["r²SCAN+rVV10 single point with band energies, 6 runs (12 atoms, 3×3×3 k-mesh): from 9 s (bands at 46 k-points) to 22 s (bands at 320 k-points) on 16 vCPUs, summing to 88 s.", "BoltzTraP2, band interpolation and Boltzmann transport (12 atoms, 6 bands, 742 irreducible k-points): 24 s on 4 vCPUs (AMD EPYC).", "Together these used 25 vCPU-minutes."]}}